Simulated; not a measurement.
{"formula": "Ca2SiSe4", "space_group": "Pnma", "property": "point defect", "of": {"defect": "interstitial Si"}, "method": {"name": "DD-RSH-CAM supercell at one k-point, with the atoms held where r²SCAN+rVV10 left them after a search in PBEsol, and corrected for its size", "program": "VASP 6.6.1, with our DFT code for the band gap and the permittivities, and pydefect 0.10.1 for the correction"}, "notes": ["Charges from +4 to −2 were calculated, in a supercell of 56 atoms whose images lie 10.7 Å apart. There, at one mean-value k-point, away from Γ, VASP relaxed 26 defect structures with PBEsol, and then, with r²SCAN+rVV10, the best at each charge that the defect held. A relaxation stops, often at its first step in the second functional, once it is predicted to gain under 4 meV more in the first or 8 meV in the second, and that gain is counted. One that runs out of steps may have up to 50 meV left. The size correction (after Kumagai and Oba) uses a static permittivity of 7.8 to 8.6 by axis.", "Each charge's spin was chosen at a k-point that splits degenerate levels, and in PBEsol unless another came close there, so a higher one may be the true one. Only its likeliest places were calculated, so a lower one may have been missed. Only the nearest neighbours are listed, so longer bonds may be left out.", "The remaining notes are on the crystal's structure and ground state.", "The gap in r²SCAN+rVV10 is typically 20 to 30% too narrow, by our tests."], "caution": "Some of these results are doubtful; see the notes after them.", "structure": {"cell": {"a": 14.038, "b": 8.527, "c": 6.521}, "sites": [["Ca", "4a", 0, 0, 0], ["Ca", "4c", 0.2275, 0.25, 0.4767], ["Si", "4c", 0.4074, 0.25, 0.9005], ["Se", "4c", 0.0586, 0.25, 0.7297], ["Se", "4c", 0.4085, 0.25, 0.2464], ["Se", "8d", 0.1702, 0.5399, 0.2606]], "relaxed_in": "r²SCAN+rVV10", "starting_structure": "a calculated one from the Materials Project"}, "values": {"host_band_gap_eV": 4.21, "stable_charges": [4, 2, 0, -1, -2], "transition_levels": [{"charges": "+4/+2", "above_valence_band_eV": 0.8, "below_conduction_band_eV": 3.41}, {"charges": "+2/0", "above_valence_band_eV": 1.9, "below_conduction_band_eV": 2.31}, {"charges": "0/-1", "above_valence_band_eV": 3.0, "below_conduction_band_eV": 1.21}, {"charges": "-1/-2", "above_valence_band_eV": 4.06, "below_conduction_band_eV": 0.15}]}, "ground_state": {"method": "r²SCAN+rVV10", "program": "our DFT code", "energy_above_hull_meV_per_atom": 8, "magnetic_order": "none"}, "notes_on_the_results": {"notes": ["VASP then ran DD-RSH-CAM on seven of the defect's structures and on the perfect cell, with the atoms held. Those are the states that were stable in r²SCAN or might become so, and the hybrid hasn't tested any other charge. The valence-band top is the perfect cell's highest level, moved by r²SCAN's step from its k-point to the true top, and the gap of 4.2 eV is DD-RSH-CAM's by our DFT code. DD-RSH-CAM's share of exact exchange falls from 100% at short range to 21% at long range, which is the inverse of the crystal's electronic permittivity, and is half way between at 0.4 Å.", "As the Fermi level rises through the gap, the defect's charge goes from +4 to +2, then 0, then −1, then −2. (+4/+2) lies 0.80 eV above the valence-band top and 3.41 eV below the conduction-band bottom. It takes more than one electron at once (negative U), and there the charge +3 lies 0.32 eV higher. (+2/0) lies 1.90 eV above the valence-band top and 2.31 eV below the conduction-band bottom. It takes more than one electron at once (negative U), and there the charge +1 lies 0.27 eV higher. (0/−1) lies 3.00 eV above the valence-band top and 1.21 eV below the conduction-band bottom. (−1/−2) lies 4.06 eV above the valence-band top and 0.15 eV below the conduction-band bottom.", "Counting from the valence-band top, the study from r²SCAN+rVV10's energies, in HSE06's gap of 3.5 eV, has (+4/+2) at 0.23 eV; (+2/0) at 1.37 eV; (0/−1) at 2.35 eV; (−1/−2) at 3.34 eV. That puts (+4/+2) 3.22 eV, (+2/0) 2.08 eV, (0/−1) 1.11 eV and (−1/−2) 0.12 eV below HSE06's conduction-band bottom.", "At a charge of +2, it has 3 Se at 2.51 to 2.53 Å and 1 Si at 2.92 Å. At a charge of 0, it has 1 Si at 2.27 Å and 1 Se at 2.31 Å, and one Se atom has moved 0.9 Å away from it. At a charge of +4, it has 4 Se at 2.28 to 2.33 Å, and one Ca atom has moved 1.1 Å away from it. At a charge of −1, with one unpaired electron and 52% of the atoms' spin on one Si, it has 1 Si at 2.31 Å, 1 Se at 2.33 Å and 2 Ca at 3.01 to 3.17 Å, and one Se atom has moved 1.2 Å away from it. At a charge of −2, it has 1 Si at 2.29 Å, 1 Se at 2.38 Å and 2 Ca at 2.90 to 3.01 Å, and one Se atom has moved 1.3 Å away from it.", "That near the conduction-band bottom, and at so high a charge, (−1/−2) may not lie in the gap at all, given the error of the correction for the cell's size.", "The remaining notes are on the crystal's structure and ground state.", "Learned potentials relaxed some other structures of this formula and put them higher, and DFT didn't calculate them, so one may still be lower."], "on_the_method": {"known_error": "This sort of defect wasn't checked systematically, but donors' levels deeper than 0.1 eV were 0.4 eV from measured ones on average, and anion vacancies' 0.2 eV."}}, "run_times": {"this_property": ["Our DFT code, r²SCAN DFPT permittivity and Born charges with their ground state (28 atoms, 24 k-points, further k-points of its own for the field's response): 1.9 min on 16 vCPUs (AMD EPYC).", "Our DFT code, RPA@r²SCAN dielectric matrix at one q-point with its ground state (28 atoms, 2 k-points, 3,257 empty bands, 100 eV screening cutoff): 8.8 min on 16 vCPUs (Intel Xeon).", "Our DFT code, DD-RSH-CAM single point (28 atoms, 18 k-points): 3.8 min on 32 vCPUs (Intel Xeon).", "Our DFT code, DD-RSH-CAM's screened stand-in single point with band energies (28 atoms, 18 k-points, bands at 3 k-points): 12 min on 32 vCPUs (Intel Xeon).", "Our DFT code, r²SCAN single point (28 atoms, 12 k-points): 21 s on 4 vCPUs (AMD EPYC).", "Our DFT code, r²SCAN single point (28 atoms, 48 k-points): 18 s on 16 vCPUs (AMD EPYC).", "Our DFT code, r²SCAN single point with band energies, 3 runs (28 atoms, 12 k-points): from 12 s (bands at 12 k-points) to 42 s (bands at 80 k-points) on 16 vCPUs (AMD EPYC), summing to 78 s.", "Our DFT code, HSE06 single point with band energies (28 atoms, 18 k-points, bands at 3 k-points): 4.7 min on 32 vCPUs (AMD EPYC).", "Our DFT code, r²SCAN single point with band energies (28 atoms, 30 k-points, bands at 4 k-points): 15 s on 16 vCPUs (AMD EPYC).", "Our DFT code, r²SCAN DFPT Γ-point phonons, permittivity and Born charges with their ground state (28 atoms, 24 k-points, further k-points of its own for the field's response): 3.1 min on 16 vCPUs (AMD EPYC).", "pydefect, finite-size charge corrections, 33 runs: 2 to 3 s each on 4 vCPUs (AMD EPYC), summing to 92 s.", "Its runs, timed or not, include those on the perfect crystal, and the semilocal search for the defect's structures."]}}